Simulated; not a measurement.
{"material": "amorphous SiO₂/largely crystalline HfO₂ with an oxide layer of 75% Th and 25% Al", "family": "dipole layers between amorphous silica and largely crystalline hafnia", "design": {"dopant": "Th", "codopant": "Al", "share": 25}, "added_cations_1e14_per_cm2": {"Al": 1.81, "Th": 5.44}, "method": "Learned potentials made this structure. NEP89 quenched the two films, and PET-MAD relaxed them, and then, with every mass set to 25 u, melted the middle of the stack at 5000 K, held it at 3200 K for 4.5 ps, cooled it to 1400 K in 9 ps and then to 100 K, and relaxed it. r²SCAN at 500 eV (PAW, Γ point, dipole correction) then relaxed it for up to 12 steps, towards 0.12 eV/Å. Atoms tagged 0 stayed where the potentials put them, and those tagged 2 moved as one body. The undoped stacks' and crystalline oxides' values were calculated beforehand in the DFT code, with the same PAW files. A threshold shift is the vacuum step of a blank, which is the same stack with a layer of HfO₂, less this stack's.", "check_against_measurements": "This method missed its check: for six elements, differences between mean shifts were 0.32 V off, where 0.25 was allowed and predicting no change gives 0.44. That supports a large change's direction, and not its size. The other quantities are unchecked. Measured with Al alone, in other stacks: +40 mV for each 10¹⁴/cm² (Suarez-Segovia et al., IEEE Electron Device Letters), and +0.12 V for 0.56 nm of its oxide (Zheng et al., IEEE Transactions on Electron Devices, 2022). No measured shift was compared for Th.", "limits": "There is no silicon channel, gate metal or fixed charge, and the layer was put at the interface by hand. The potentials have no explicit long-range electrostatics. PET-MAD's energies favour large dipoles more than r²SCAN's do, so it probably exaggerates differences between layers. The slab's free faces can set its gap. The melt's height is fixed by an assumed volume for each oxide, which the added thickness mostly repeats.", "note": "This is one small glass. Its step scatters from glass to glass by 0.6 to 1.2 V, depending on the layer, so only the mean of many is a prediction. A state's shares are as the DFT code divides it among the atoms, and another division would give other shares.", "zero_of_the_shifts": "The blank only adds HfO₂ to HfO₂, which should shift nothing, yet its vacuum step lies 0.26 ± 0.05 V from that of the stack with no layer, for an unknown cause. So the zero of these shifts is unsure by about that much, and those from the blank were mostly more negative than the measured ones. This layer's mean shift is negative from the blank and positive from the stack with no layer, so the calculation doesn't show which way it moves a threshold.", "threshold_shift_of_all_cells_V": {"mean": -0.252, "standard_error": 0.064, "cells": 127, "mean_from_the_stack_with_no_layer": 0.019}, "r2SCAN": {"vacuum_step_hafnia_less_silica_eV": -1.655, "slab_gap_eV": 4.296, "highest_filled_state_shares": {"O": 0.95, "Si": 0.02, "Hf": 0.0, "Al": 0.01, "Th": 0.03}, "lowest_empty_state_shares": {"O": 0.4, "Si": 0.0, "Hf": 0.6, "Al": 0.0, "Th": 0.0}, "threshold_shift_V": 0.26, "largest_force_left_eV_per_angstrom": 0.102, "dopants": {"Al": {"effective_coordination_number": 3.99, "oxygen_bond_angstrom": 1.781, "share_of_its_oxygens_on_Si": 0.12, "share_of_its_oxygens_on_Hf": 0.38}, "Th": {"effective_coordination_number": 5.51, "oxygen_bond_angstrom": 2.343, "share_of_its_oxygens_on_Si": 0.34, "share_of_its_oxygens_on_Hf": 0.55}}, "Si_O_Si_bridges": 43, "oxygens_on_one_Si": 10, "O_O_bonds": 0}, "structure_from_the_learned_potentials": {"cell_angstrom": [10.5, 10.5, 29.0], "elements": "O O Si O Si O O O O O Si Si O O O O O O O Si O O Si O O O O O Si O O O O Si O Si O Si O O Si O O O Si O O O Si O Si Si Si Si Si O O O O O O O O O Si Si Si Si O Si O Si O O O Hf O O O O O O O Hf Hf O O O O O Hf Hf O O O O O O Hf Hf O O Hf O Hf O O Hf Hf O Hf Hf O O Hf O Hf O O Hf O O O O O O Hf O Hf O O Hf O O O Hf O Hf Hf O O Hf Hf O Al O O Th O O Th O O O Al O O O O Th Th O Th O O O Th", "tags": "11101100100001111100010011001010101110101001101101000000001100000111111121221212111222211121221111211111122112211222122221212222112211121122211211111111111111111111111", "positions_angstrom": [[1.907, 1.862, 9.965], [10.078, 4.77, 9.184], [2.188, 0.438, 9.268], [2.556, 7.418, 8.514], [3.463, 9.906, 11.494], [5.85, 2.286, 12.881], [2.048, 0.667, 7.687], [3.734, 3.728, 5.753], [1.225, 9.67, 9.577], [0.396, 8.59, 7.469], [4.088, 7.032, 8.164], [5.14, 9.681, 6.635], [4.251, 5.845, 7.076], [0.572, 3.192, 11.743], [7.31, 0.078, 12.354], [9.968, 5.768, 11.63], [0.189, 7.287, 9.676], [2.415, 3.838, 14.708], [7.866, 5.01, 7.364], [4.957, 4.532, 6.438], [5.914, 10.472, 7.836], [8.298, 10.477, 8.936], [1.022, 4.642, 8.327], [4.654, 8.32, 7.374], [6.981, 1.744, 10.475], [6.582, 9.042, 10.141], [7.579, 8.41, 7.665], [7.849, 2.363, 8.104], [9.965, 1.931, 11.71], [9.134, 9.117, 5.593], [0.108, 0.586, 12.273], [1.551, 3.405, 7.415], [6.862, 4.394, 9.682], [1.189, 8.236, 8.818], [4.809, 6.694, 13.891], [9.643, 6.097, 10.079], [3.474, 8.96, 14.416], [7.139, 3.821, 8.184], [3.049, 3.556, 11.885], [9.204, 5.132, 5.221], [1.949, 3.263, 10.756], [6.347, 9.361, 5.559], [3.873, 10.435, 5.962], [2.007, 4.495, 9.655], [6.472, 9.338, 11.742], [7.524, 7.031, 5.478], [6.098, 5.867, 11.709], [3.58, 10.39, 9.927], [2.306, 0.413, 6.103], [4.919, 9.534, 12.02], [7.704, 5.474, 5.816], [7.001, 9.549, 8.659], [0.225, 5.644, 5.609], [2.143, 3.384, 5.873], [7.676, 8.526, 6.04], [5.615, 3.677, 7.655], [6.231, 4.824, 5.409], [2.024, 1.841, 5.37], [5.222, 6.603, 9.334], [9.596, 1.852, 10.126], [0.423, 7.21, 5.153], [0.58, 5.734, 7.203], [1.295, 9.807, 5.438], [1.266, 4.502, 5.044], [0.193, 8.676, 5.878], [6.267, 6.656, 13.119], [6.537, 5.921, 10.14], [8.198, 1.495, 9.421], [8.059, 6.567, 9.962], [3.573, 7.366, 14.708], [6.092, 0.351, 15.363], [7.116, 1.697, 12.106], [9.276, 6.892, 22.121], [4.09, 3.248, 20.201], [7.526, 9.645, 23.894], [5.779, 8.356, 23.515], [4.038, 0.402, 20.329], [2.28, 4.372, 21.931], [5.752, 5.857, 18.263], [4.03, 1.962, 23.953], [3.644, 7.377, 16.362], [3.891, 2.231, 16.705], [2.086, 7.84, 18.676], [9.282, 3.114, 23.519], [0.528, 0.528, 22.42], [5.784, 4.364, 21.934], [0.532, 1.962, 23.948], [2.95, 0.075, 18.11], [8.509, 10.368, 17.857], [5.505, 8.481, 17.812], [9.277, 8.357, 23.513], [7.588, 1.674, 18.531], [4.023, 9.647, 23.889], [7.527, 7.205, 23.941], [2.098, 6.74, 14.438], [6.065, 2.966, 18.73], [3.991, 5.755, 20.248], [0.512, 10.257, 20.107], [7.528, 5.773, 22.415], [8.041, 0.107, 15.828], [7.546, 0.367, 20.248], [8.569, 4.858, 17.912], [5.788, 9.522, 19.703], [2.149, 2.754, 18.7], [2.419, 9.541, 19.753], [4.025, 7.207, 23.941], [4.028, 4.402, 23.886], [4.1, 1.825, 18.755], [2.233, 3.535, 16.715], [0.524, 9.648, 23.885], [4.026, 5.776, 22.415], [9.254, 4.498, 19.774], [0.997, 9.394, 16.255], [7.532, 1.96, 23.956], [4.029, 0.528, 22.427], [0.53, 4.403, 23.882], [4.056, 7.004, 18.379], [5.782, 9.615, 21.936], [2.279, 6.895, 22.117], [5.782, 3.111, 23.521], [2.281, 1.643, 22.132], [0.512, 2.32, 16.565], [5.778, 6.889, 22.124], [9.695, 7.911, 18.517], [2.276, 9.618, 21.931], [9.28, 4.368, 21.931], [2.281, 3.114, 23.517], [5.781, 1.64, 22.139], [9.513, 3.793, 16.379], [9.756, 4.248, 14.504], [9.279, 1.643, 22.135], [7.53, 0.526, 22.428], [7.394, 6.183, 14.157], [0.573, 5.263, 20.181], [7.526, 5.396, 20.311], [2.277, 8.359, 23.51], [2.242, 0.812, 14.96], [5.682, 4.568, 19.824], [0.527, 5.778, 22.409], [7.533, 4.401, 23.889], [9.272, 9.618, 21.934], [2.424, 4.393, 19.787], [9.154, 9.497, 19.67], [0.528, 7.207, 23.937], [8.634, 7.342, 14.649], [5.712, 0.514, 18.269], [0.657, 4.858, 16.939], [1.122, 9.527, 13.478], [7.424, 8.314, 19.707], [10.159, 7.67, 13.838], [3.734, 2.322, 13.658], [9.798, 0.352, 14.96], [9.271, 6.541, 16.117], [6.911, 8.102, 12.674], [0.756, 0.671, 15.948], [2.398, 8.741, 11.832], [2.963, 0.666, 12.409], [9.084, 2.614, 19.433], [3.004, 5.142, 17.946], [0.816, 7.289, 16.857], [0.683, 5.257, 13.314], [8.58, 2.338, 12.488], [7.626, 7.129, 17.664], [4.16, 8.357, 19.963], [7.859, 8.604, 15.678], [8.159, 2.167, 16.63], [4.264, 10.126, 16.255]]}, "structure_after_r2SCAN": {"cell_angstrom": [10.5, 10.5, 29.0], "elements": "O O Si O Si O O O O O Si Si O O O O O O O Si O O Si O O O O O Si O O O O Si O Si O Si O O Si O O O Si O O O Si O Si Si Si Si Si O O O O O O O O O Si Si Si Si O Si O Si O O O Hf O O O O O O O Hf Hf O O O O O Hf Hf O O O O O O Hf Hf O O Hf O Hf O O Hf Hf O Hf Hf O O Hf O Hf O O Hf O O O O O O Hf O Hf O O Hf O O O Hf O Hf Hf O O Hf Hf O Al O O Th O O Th O O O Al O O O O Th Th O Th O O O Th", "tags": "11101100100001111100010011001010101110101001101101000000001100000111111121221212111222211121221111211111122112211222122221212222112211121122211211111111111111111111111", "positions_angstrom": [[2.026, 1.895, 9.904], [10.094, 4.75, 9.187], [2.245, 0.437, 9.251], [2.556, 7.418, 8.514], [3.643, 10.019, 11.422], [6.086, 2.313, 12.915], [2.048, 0.667, 7.687], [3.734, 3.728, 5.753], [1.289, 9.665, 9.59], [0.396, 8.59, 7.469], [4.088, 7.032, 8.164], [5.14, 9.681, 6.635], [4.251, 5.845, 7.076], [0.703, 3.186, 11.682], [7.606, 0.091, 12.297], [10.054, 5.728, 11.625], [0.21, 7.28, 9.682], [2.706, 3.92, 14.632], [7.866, 5.01, 7.364], [4.957, 4.532, 6.438], [5.914, 10.472, 7.836], [8.305, 10.476, 8.926], [1.022, 4.642, 8.327], [4.654, 8.32, 7.374], [7.084, 1.776, 10.494], [6.607, 9.033, 10.142], [7.579, 8.41, 7.665], [7.849, 2.363, 8.104], [10.111, 1.922, 11.631], [9.134, 9.117, 5.593], [0.24, 0.555, 12.147], [1.551, 3.405, 7.415], [6.874, 4.4, 9.677], [1.189, 8.236, 8.818], [5.055, 6.623, 13.933], [9.68, 6.077, 10.095], [3.869, 9.009, 14.309], [7.139, 3.821, 8.184], [3.142, 3.662, 11.809], [9.204, 5.132, 5.221], [2.053, 3.291, 10.689], [6.347, 9.361, 5.559], [3.873, 10.435, 5.962], [2.052, 4.545, 9.616], [6.608, 9.454, 11.718], [7.524, 7.031, 5.478], [6.229, 5.88, 11.716], [3.678, 10.42, 9.833], [2.306, 0.413, 6.103], [5.14, 10.019, 11.991], [7.704, 5.474, 5.816], [7.001, 9.549, 8.659], [0.225, 5.644, 5.609], [2.143, 3.384, 5.873], [7.676, 8.526, 6.04], [5.615, 3.677, 7.655], [6.231, 4.824, 5.409], [2.024, 1.841, 5.37], [5.247, 6.608, 9.332], [9.688, 1.855, 10.054], [0.423, 7.21, 5.153], [0.58, 5.734, 7.203], [1.295, 9.807, 5.438], [1.266, 4.502, 5.044], [0.193, 8.676, 5.878], [6.476, 6.688, 13.101], [6.58, 5.935, 10.123], [8.259, 1.499, 9.403], [8.109, 6.565, 9.952], [3.855, 7.435, 14.661], [6.536, 0.38, 15.288], [7.322, 1.712, 12.109], [9.758, 6.99, 21.99], [4.568, 3.371, 20.055], [8.008, 9.743, 23.764], [6.261, 8.454, 23.384], [4.513, 0.509, 20.205], [2.763, 4.47, 21.8], [6.188, 5.944, 18.128], [4.512, 2.06, 23.823], [3.972, 7.495, 16.307], [4.329, 2.374, 16.625], [2.537, 7.931, 18.632], [9.764, 3.212, 23.388], [1.01, 0.626, 22.29], [6.266, 4.462, 21.804], [1.014, 2.06, 23.817], [3.413, 0.166, 17.984], [8.966, 10.415, 17.75], [5.943, 8.563, 17.702], [9.759, 8.455, 23.383], [8.043, 1.742, 18.43], [4.506, 9.744, 23.758], [8.009, 7.303, 23.811], [2.352, 6.849, 14.423], [6.555, 3.055, 18.632], [4.467, 5.856, 20.122], [0.976, 10.354, 19.987], [8.01, 5.871, 22.284], [8.474, 0.158, 15.731], [8.033, 0.461, 20.131], [8.968, 4.972, 17.779], [6.244, 9.62, 19.585], [2.599, 2.839, 18.631], [2.882, 9.649, 19.631], [4.507, 7.305, 23.81], [4.51, 4.5, 23.756], [4.584, 1.936, 18.627], [2.631, 3.581, 16.638], [1.006, 9.746, 23.755], [4.508, 5.873, 22.284], [9.728, 4.613, 19.621], [1.425, 9.403, 16.146], [8.014, 2.058, 23.825], [4.511, 0.626, 22.296], [1.012, 4.501, 23.752], [4.502, 7.11, 18.295], [6.264, 9.713, 21.806], [2.761, 6.993, 21.986], [6.264, 3.208, 23.391], [2.763, 1.74, 22.002], [0.939, 2.327, 16.5], [6.26, 6.987, 21.994], [10.144, 7.946, 18.432], [2.758, 9.716, 21.8], [9.762, 4.465, 21.801], [2.763, 3.212, 23.386], [6.263, 1.737, 22.009], [9.924, 3.79, 16.317], [10.15, 4.249, 14.459], [9.761, 1.741, 22.004], [8.012, 0.624, 22.297], [7.695, 6.293, 14.071], [1.04, 5.382, 20.069], [8.005, 5.507, 20.179], [2.759, 8.457, 23.38], [2.69, 0.89, 14.933], [6.166, 4.667, 19.689], [1.009, 5.875, 22.278], [8.015, 4.499, 23.759], [9.754, 9.716, 21.804], [2.882, 4.5, 19.661], [9.63, 9.561, 19.549], [1.011, 7.305, 23.806], [8.996, 7.398, 14.536], [6.184, 0.609, 18.156], [1.025, 4.849, 16.985], [1.342, 9.554, 13.372], [7.876, 8.412, 19.592], [10.412, 7.762, 13.578], [3.93, 2.366, 13.513], [10.249, 0.394, 14.882], [9.752, 6.643, 15.963], [6.887, 8.193, 12.657], [1.207, 0.678, 15.897], [2.729, 8.742, 11.778], [2.976, 0.74, 12.283], [9.55, 2.738, 19.272], [3.397, 5.27, 17.819], [1.276, 7.278, 16.825], [0.978, 5.302, 13.19], [8.774, 2.373, 12.461], [8.064, 7.213, 17.571], [4.626, 8.462, 19.877], [8.261, 8.657, 15.582], [8.573, 2.193, 16.521], [4.683, 10.178, 16.124]]}, "run_times": ["melt and quench of 2 cells with the learned potential PET-MAD, 64 runs (167 atoms): 3,600 to 5,682 s each on 4 vCPUs (AMD EPYC).", "r²SCAN relaxation, 127 runs (167 atoms): 162 to 1,112 s each on 16 vCPUs (AMD EPYC, Intel Xeon).", "HSE06 single point, 4 runs (167 atoms): 688 to 862 s each on 16 vCPUs (AMD EPYC, Intel Xeon)."]}